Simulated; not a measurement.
{"formula": "Al2O3", "space_group": "C2/m", "property": "point defect", "of": {"defect": "F on O's site", "site": ["O", "4i", 0.1606, 0, 0.6089]}, "method": {"name": "HSE06 supercell at one k-point, with the atoms relaxed from where r²SCAN left them after a search in PBEsol, and corrected for its size, with r²SCAN's changes of energy in a larger supercell of 190 atoms", "program": "VASP 6.6.1, with our DFT code for the band gap and the permittivities, and pydefect 0.10.1 for the correction", "known_error": "Twenty donors' levels were 0.13 eV from measured ones on average, but the eight deeper than 0.1 eV were 0.3 off and the worst 1.2; those tests had no larger supercell and no relaxation in the hybrid."}, "notes": ["Only the nearest neighbours are listed, so longer bonds may be left out. An element's sites are numbered in the order in which the structure lists them.", "The remaining notes are on the crystal's structure and ground state.", "A real form can lie above another if it is made at high pressure or temperature. DFT can also misrank two forms, as r²SCAN puts rutile above anatase, and hcp Co above bcc.", "The gap in r²SCAN is typically 20 to 30% too narrow, by our tests."], "caution": "Some of these results are doubtful; see the notes after them.", "values": {"host_band_gap_eV": 6.58, "stable_charges": null, "transition_levels": [{"charges": "+1/-1", "above_valence_band_eV": null, "below_conduction_band_eV": null}]}, "structure": {"cell": {"a": 11.809, "b": 2.91, "c": 5.62, "beta": 104.05}, "sites": [["Al", "4i", 0.0904, 0, 0.2957], ["Al", "4i", 0.342, 0, 0.1828], ["O", "4i", 0.1606, 0, 0.6089], ["O", "4i", 0.1735, 0, 0.067], ["O", "4i", 0.4952, 0, 0.7573]], "relaxed_in": "r²SCAN", "starting_structure": "a measured one from the Crystallography Open Database"}, "ground_state": {"method": "r²SCAN", "program": "our DFT code", "energy_above_hull_meV_per_atom": 21, "magnetic_order": "none"}, "notes_on_the_results": {"notes": ["Charges from +1 to −1 were calculated, in a supercell of 100 atoms whose images lie 10.2 Å apart. There, at one mean-value k-point, away from Γ, VASP relaxed 36 defect structures with PBEsol, and then, with r²SCAN, the best at each charge that the defect held. A relaxation stops, often at its first step in the second functional, once it is predicted to gain under 4 meV more in the first or 8 meV in the second, and that gain is counted. One that runs out of steps may have up to 50 meV left. The size correction (after Kumagai and Oba) uses a static permittivity of 8.0 to 8.5 by axis. Each of three sites of O had its own search through the charges. The numbers here are for the site O1, on which the defect costs least in PBEsol at a charge of +1.", "VASP then relaxed the perfect cell and two of the defect's structures in HSE06, on the same lattice. The perfect cell's atoms hardly moved. The valence-band top is the perfect cell's highest level, moved by r²SCAN's step from its k-point to the true top. The gap of 6.58 eV is HSE06's by our DFT code on r²SCAN's structure, plus the 0.02 eV by which relaxing widened it at the cell's k-point.", "With r²SCAN, VASP also relaxed the states that are stable or nearly so in a larger supercell, of 190 atoms whose images lie 12.9 Å apart, and corrected them likewise. That changed their energies by 0.00 eV at +1 and +0.02 eV at −1. HSE06 wasn't run in that cell, and its energies at those charges are given the same changes.", "As the Fermi level rises through the gap, the defect's charge seems to go from +1 to −1. (+1/−1) isn't settled: at a charge of 0, the search for a trapped electron found only one that has at most a quarter of its orbital on any one atom, and whose depth this method can't give. Such a carrier can still be a small polaron that one atom shares with its neighbours. By r²SCAN or r²SCAN+rVV10, with the self-interaction taken out, most that we examined had over two thirds of their orbital on seven atoms. Whatever that state's energy, the charges +1 and −1 cross 6.04 eV above the valence-band top and 0.54 eV below the conduction-band bottom, so the donor level is at least that deep. The charge of −1 may not be stable at all, since the state at a charge of 0 may lie lower.", "Counting from the valence-band top, the study from r²SCAN's energies, in HSE06's gap of 6.56 eV on r²SCAN's structure, has (+1/−1) unsettled at 6.13 eV.", "At a charge of +1, it has 3 Al at 1.82 to 2.11 Å, where O had 3 Al at 1.75 to 1.87 Å. At a charge of −1, it has 2 Al at 1.85 Å, where O had 3 Al at 1.75 to 1.87 Å (of which 3 Al are now 2.54 to 2.64 Å away), and lies 1.6 Å off the site.", "The defect's own relaxation in HSE06 gained 0.01 eV at +1 and 0.01 eV at −1.", "The levels on the other sites are only for information, and are from r²SCAN's energies in the first supercell, counted from HSE06's valence-band top. On O2 it costs 0.35 eV more in mid-gap, and has (+1/0) not settled. On O3 it costs 0.42 eV more in mid-gap, and has (+1/−1) unsettled at 6.01 eV. So a lower state on another site may have been missed.", "HSE06 often makes so wide a gap too narrow, by a few tenths of an eV or, in the widest, by over 2 eV, so levels may lie further from one edge or both than is given, and one just inside the true gap may be missed.", "The remaining notes are on the crystal's structure and ground state.", "The crystal lies 21 meV per atom above another structure of this formula, a measured one (COD 2300448) in space group R-3c."]}, "run_times": {"this_property": ["Our DFT code, r²SCAN single point (10 atoms, 96 k-points): 4 s on 4 vCPUs (AMD EPYC 9R45).", "Our DFT code, HSE06 single point with band energies (10 atoms, 80 k-points, bands at 3 k-points): 26 s on 16 vCPUs (AMD EPYC).", "Our DFT code, r²SCAN single point with band energies (10 atoms, 200 k-points, bands at 4 k-points): 7 s on 4 vCPUs (AMD EPYC).", "Our DFT code, r²SCAN DFPT Γ-point phonons, permittivity and Born charges with their ground state (10 atoms, 96 k-points, further k-points of its own for the field's response): 26 s on 4 vCPUs (Intel Xeon 6975P-C).", "pydefect, finite-size charge corrections, 52 runs: 2 to 3 s each on 4 vCPUs, summing to 1.9 min.", "Its runs, timed or not, include those on the perfect crystal, and the semilocal search for the defect's structures."]}}